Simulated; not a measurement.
{"film": "hydrogenated amorphous silicon nitride (SiN:H) with 20% H", "guest": "Sr", "method": "Plane-wave PAW DFT in our DFT code, at Γ, in fixed periodic cells with one added atom of the guest. Many starts were proposed by a learned potential, and r²SCAN found every structure here, with a cutoff of 330 eV, coarse grids and a held total spin. Energies are single points at those structures, with a free spin and the program's search for lower electronic states, in r²SCAN, r²SCAN+rVV10 and PBEsol at 570 eV, and in HSE06 and DD-PBE0 at 510 eV. (The cutoffs are smooth, and the program's warnings quote their upper ends, 10% higher.) Another method may prefer another site, spin or path than r²SCAN's. DD-PBE0 is PBE0 with 1/ε∞ of exact exchange, here 0.28. A full shell with a wide gap was tested for a magnetic state only in r²SCAN. There is no spin–orbit coupling, and no thermal or zero-point term. A cell's highest filled and lowest empty Kohn–Sham levels are given where they lie at the guest, shifted for its images, which can put them outside the gap.", "cells": "The film is modelled by 5 periodic cells, with no surface, which were chosen from 12 for a low energy and a wide gap. Each was built from chosen groups, with no dangling bond, by Wooten, Winer and Weaire's bond switching on our own rough springs, at a chosen 2.5 g/cm³, so its chemistry is assumed, and a deposited film has more defects. The learned potential PET-MAD-S 1.6 then relaxed each, with or without a brief anneal, and kept whichever of 40 or more local disturbances lowered it, and r²SCAN+rVV10 relaxed it to zero stress. This record uses 4 of them. Once relaxed, the fourth has one twofold N.", "check_against_measurements": "We found no measured energy of solution or charge level to check these against. Ten ions' bonds in silica, two silicate glasses and As₂Se₃ were a mean of 3.7% from those in X-ray absorption, and mostly too long, which missed our mark of 3%. The measured ions have compensating charges nearby, which these lack, and six are in a glass of another composition.", "known_errors": "Cells scatter by a median 0.14 eV, and in 10 trials another seed's first search moved the stablest energy by a mean of 0.15 eV (each about 6% of a typical one), and at worst by 0.65 eV. In cells four times as large, 9 energies at charge +1 moved by a mean of 0.02 eV (about 1%), 16 at +2 by 0.10 eV (2%), and 10 at higher charges by 0.25 eV (5%), and at worst by 0.53 eV. About a tenth of charged sites have a potential that is centred away from the guest, and can be further off. VASP's r²SCAN, at the same structures, differed from 21 energies of solution by a mean of 0.04 eV (1.5%). A search twice as hard found a site over 0.1 eV lower for 16 of 81 charges, and ended that much higher for 3. Real films have rarer and deeper sites, and other defects, than a few small cells do, and their density may differ.", "film_alone": {"atoms_in_a_cell": {"Si": 44, "N": 62, "H": 26}, "density_g_per_cm3": 2.55, "r²SCAN_permittivity_at_Γ_as_a_median_of_three_cells": {"static": 6.71, "optical": 3.53}, "gap_at_Γ_eV": {"r²SCAN": 4.3, "r²SCAN+rVV10": 4.19, "PBEsol": 3.71, "HSE06": 5.17, "DD-PBE0": 6.19}, "flaws_summed_over_these_cells": {"N with 4 bonds": 1, "N with 2 bonds": 1}}, "definitions": "An energy of solution is that of moving one atom from its own crystal (fcc Sr, relaxed in each semilocal method on a dense mesh), or from the vacuum, to the lowest site found in a cell. Any electrons go to or from the middle of that method's gap. A real contact sets another Fermi level, and each eV higher adds the charge × 1 eV, so a negative energy needn't mean that the metal dissolves. A charge is the whole cell's, and needn't be the guest's oxidation state. Its images are corrected by Kumagai and Oba's scheme. Charges from 0 to +2 were tried. A learned potential relaxed over 100 starts in a cell, in its voids and its bonds, and at each charge r²SCAN relaxed the lowest few and some others. The guest replaces no atom, so a slow reaction with the film could end lower. A charge has values only if r²SCAN leaves no loose electron, hole or spin in the film in at least half of the cells, though the film's own bonds may take up or give a pair of electrons. A level under 0 or over the gap lies in a band. Two of the film's atoms count as bonded up to 0.33 Å over their covalent radii's sum, unless both are Si, Ge, B or P and they share two or more N, O or C neighbours. A bond is listed as broken or made only if their distance also changes by over 0.5 Å, and a metal's contacts with metals, Si or Ge aren't listed.", "stablest_charge_at_mid-gap": {"r²SCAN": "0", "r²SCAN+rVV10": "0", "PBEsol": "0", "HSE06": "0", "DD-PBE0": "0"}, "its_mean_energy_of_solution_eV": {"from_its_crystal": {"r²SCAN": -2.51, "r²SCAN+rVV10": -2.78, "PBEsol": -2.27}, "from_the_free_atom": {"r²SCAN": -4.34, "r²SCAN+rVV10": -4.75, "PBEsol": -4.09, "HSE06": -3.68, "DD-PBE0": -3.73}}, "mean_charge_levels_over_the_valence_edge_eV": {"r²SCAN": {"+2/0": 1.7}, "r²SCAN+rVV10": {"+2/0": 1.69}, "PBEsol": {"+2/0": 1.58}, "HSE06": {"+2/0": 2.41}, "DD-PBE0": {"+2/0": 2.95}}, "methods_agree_on": {"the_stablest_charge": true, "the_sign_from_its_crystal": true, "the_sign_from_the_free_atom": true}, "by_charge": {"0": {"mean_from_its_crystal_eV": {"r²SCAN": -2.51, "r²SCAN+rVV10": -2.78, "PBEsol": -2.27}, "mean_from_the_free_atom_eV": {"r²SCAN": -4.34, "r²SCAN+rVV10": -4.75, "PBEsol": -4.09, "HSE06": -3.68, "DD-PBE0": -3.73}, "r²SCAN_lowest_sites": {"cell 1": {"from_its_crystal_eV": -2.57, "film's_bonds_changed": {"broken": {"Si–N": 1, "N–H": 1}, "made": {"Si–H": 1}}, "neighbours_Å": "N 2.43, H 2.56, H 2.65, N 2.69, N 2.71, N 2.74, N 3.12", "guest's_Bader_charge_e": 1.6, "cell's_moment_μB": 0, "atoms_within_3.6_Å_of_the_guest_xyz": "N 1.99 -0.99 0.98; H 0.18 -2.54 0.19; H 2.11 1.18 -1.08; N -2.07 1.18 1.24; N -1.56 -0.82 -2.06; N -0.16 2.72 0.26; H -1.56 0.94 2.09; Si 1.08 -2.30 1.38; H -2.43 -0.97 -1.55; N -0.17 -1.81 2.52; N 0.09 1.66 -2.64; N 2.15 2.01 1.41; Si -1.51 0.80 -2.83; Si 0.39 2.99 -1.37; Si 3.08 1.61 -0.04; Si -1.84 2.84 0.83; Si 0.77 2.95 1.79"}, "cell 2": {"from_its_crystal_eV": -2.36, "film's_bonds_changed": {"broken": {"N–H": 3}, "made": {"N–H": 1, "H–H": 1}}, "neighbours_Å": "N 2.57, N 2.58, N 2.59, N 2.60, N 3.00, N 3.04, N 3.05, N 3.10", "guest's_Bader_charge_e": 1.6, "cell's_moment_μB": 0, "atoms_within_3.6_Å_of_the_guest_xyz": "N 0.71 2.47 0.08; N 1.27 0.92 -2.05; N -2.44 -0.78 0.36; N 2.07 -1.42 -0.65; H 2.67 -0.66 -0.96; N -2.34 0.57 -1.79; N 2.26 0.77 1.88; N -2.35 1.76 0.81; N -0.99 -1.82 2.31; Si 1.54 2.35 1.63; Si 1.26 -2.28 -1.94; Si 1.39 2.52 -1.70; H 3.03 0.78 1.19; N 0.27 -3.25 -0.90; Si -2.99 -0.99 -1.33; Si -3.05 0.37 1.51; Si -2.66 2.00 -0.91; N 0.29 -1.40 -3.15; Si -2.39 -2.20 1.26; N 1.90 -1.96 2.24; Si 0.80 0.24 -3.48"}, "cell 3": {"from_its_crystal_eV": -2.7, "film's_bonds_changed": {"broken": {"Si–N": 5}, "made": {"Si–Si": 1, "Si–N": 4}}, "neighbours_Å": "H 2.48, N 2.62, N 2.65, N 2.67, H 2.68, N 2.69, N 2.74, N 2.99, N 3.23", "cell's_moment_μB": 0, "atoms_within_3.6_Å_of_the_guest_xyz": "H 1.13 0.41 -2.17; N 0.60 -2.29 -1.12; N -2.63 -0.30 -0.03; N -1.42 -0.22 2.25; H 0.54 2.41 -1.03; N -1.40 -0.10 -2.30; N 2.13 -1.48 0.87; N 2.79 1.00 -0.33; Si 1.03 1.85 -2.33; N 1.94 0.90 2.43; Si 3.13 -0.74 -0.42; H -0.99 -0.75 3.00; Si 1.29 -3.00 0.23; Si -2.67 -1.19 -1.55; Si -2.86 -0.97 1.53; Si -3.13 1.32 -0.13; N -2.29 2.23 -1.33; Si -1.85 1.34 2.72; Si 2.44 -0.83 2.47; N -2.22 -2.72 -0.71; Si -1.72 1.51 -2.78"}, "cell 4": {"from_its_crystal_eV": -2.43, "film's_bonds_changed": {"broken": {"Si–N": 1, "N–H": 1}, "made": {"Si–H": 1}}, "neighbours_Å": "H 2.33, N 2.45, N 2.61, H 2.63, N 2.70, N 3.02", "guest's_Bader_charge_e": 1.61, "cell's_moment_μB": 0, "atoms_within_3.6_Å_of_the_guest_xyz": "H 0.41 0.48 2.25; N 2.18 -1.11 0.00; N 0.87 2.44 -0.25; H -0.23 1.67 -2.02; N -2.43 0.89 0.76; N -0.55 0.88 -2.59; N 0.54 -2.08 2.12; H -2.99 0.12 1.12; Si 0.81 -0.08 -3.18; Si 0.61 -0.68 3.17; Si 2.13 -2.22 -1.25; N 1.17 -1.72 -2.64; Si -0.38 3.39 0.33; H -1.63 -1.68 -2.52"}}}, "+2": {"mean_from_its_crystal_eV": {"r²SCAN": -1.61, "r²SCAN+rVV10": -1.96, "PBEsol": -1.72}, "mean_from_the_free_atom_eV": {"r²SCAN": -3.44, "r²SCAN+rVV10": -3.94, "PBEsol": -3.53, "HSE06": -3.32, "DD-PBE0": -3.44}, "r²SCAN_lowest_sites": {"cell 1": {"from_its_crystal_eV": -1.19, "charge_correction_in_that_eV": 1.12, "film's_bonds_changed": "none", "neighbours_Å": "N 2.58, N 2.59, N 2.74, N 2.79, N 2.87", "guest's_Bader_charge_e": 1.65, "cell's_moment_μB": 0, "atoms_within_3.6_Å_of_the_guest_xyz": "N 2.23 -1.04 0.75; N -1.95 1.31 1.08; H -1.48 1.11 1.96; N -1.39 -0.73 -2.25; N -0.04 2.79 0.05; H 2.25 1.22 -1.29; N 0.04 -1.67 2.33; H 2.43 -1.61 -0.08; H -2.30 -0.89 -1.80; N 2.26 2.06 1.19; Si 1.65 -2.11 1.96; H -1.92 -2.55 1.00; N 0.23 1.75 -2.85; Si -1.36 0.89 -3.02; Si -1.72 2.95 0.62; Si 0.52 3.06 -1.58; Si 0.88 3.03 1.56"}, "cell 2": {"from_its_crystal_eV": -1.89, "charge_correction_in_that_eV": 1.04, "film's_bonds_changed": "none", "neighbours_Å": "N 2.64, N 2.64, N 2.69, H 2.76, N 2.87, N 2.92, N 3.00, N 3.13", "guest's_Bader_charge_e": 1.62, "cell's_moment_μB": 0, "atoms_within_3.6_Å_of_the_guest_xyz": "N -2.52 -0.78 0.14; N 0.71 2.53 -0.17; N 2.13 -1.34 -0.94; H 1.98 0.55 -1.83; N 1.25 1.04 -2.33; N -0.99 -1.75 2.05; N 2.25 0.87 1.65; N -2.34 1.80 0.57; N -2.31 0.62 -2.01; Si 1.54 2.45 1.40; N 1.88 -1.85 1.96; H 3.03 0.88 0.97; H 2.95 -0.85 -1.29; Si -3.07 0.42 1.29; N 0.29 -3.16 -1.13; Si -2.86 -0.94 -1.55; Si 1.28 -2.24 -2.21; Si -2.42 -2.22 1.07; Si -2.64 2.06 -1.14; Si 2.79 -2.16 0.51; Si 1.36 2.70 -1.91"}, "cell 3": {"from_its_crystal_eV": -1.37, "charge_correction_in_that_eV": 1.14, "film's_bonds_changed": "none", "neighbours_Å": "H 2.37, H 2.48, N 2.59, N 2.73, H 2.79, N 2.83, N 2.83, N 2.93, N 2.98, N 3.00, N 3.04", "guest's_Bader_charge_e": 1.57, "cell's_moment_μB": 0, "atoms_within_3.6_Å_of_the_guest_xyz": "H 0.70 1.41 -1.78; H 0.80 -0.92 -2.16; N -0.54 0.67 2.44; N -2.61 0.22 0.75; H 2.31 1.44 0.62; N 1.97 -0.75 1.90; N -1.50 2.39 -0.27; N -2.07 0.55 -2.00; Si -1.94 -0.32 2.23; N -2.17 -1.97 -0.56; N -1.41 -1.87 1.87; Si 1.02 0.38 -2.82; N 2.85 -0.64 -0.83; Si -2.94 -0.43 -0.81; Si 3.03 0.13 0.75; Si 0.92 -0.07 3.18; H -1.14 3.30 -0.01; Si -2.84 1.89 0.78; Si -1.17 -3.02 -1.57"}, "cell 4": {"from_its_crystal_eV": -1.98, "charge_correction_in_that_eV": 1.11, "film's_bonds_changed": "none", "neighbours_Å": "N 2.56, N 2.78, N 2.81, N 2.84, N 2.92, N 3.11, N 3.12, N 3.15", "guest's_Bader_charge_e": 1.64, "cell's_moment_μB": 0, "atoms_within_3.6_Å_of_the_guest_xyz": "N 1.42 -1.49 -1.53; N 0.01 -2.63 0.89; N 0.24 2.04 -1.91; N 2.76 -0.26 0.62; N -1.43 2.52 0.38; H 1.88 2.18 0.69; H -0.11 1.48 -2.70; N -0.66 1.31 2.74; N 1.29 -0.71 2.75; N -2.98 0.46 -0.93; H -0.96 -2.97 0.86; Si 2.82 -1.53 -0.54; Si 0.13 -2.03 2.54; Si 3.04 1.39 0.18; Si -2.95 1.64 0.39; N -1.47 -1.29 2.79; Si -1.13 3.00 -1.32; H -3.44 -0.38 -0.59; N -3.07 0.56 1.69"}}}}, "charges_with_no_value": {"+1": "In r²SCAN much of the spin lies in the film, away from the guest, in most or all of the cells."}, "doubts": ["Some of these results are doubtful; see the notes after them."], "notes_on_the_results": {"doubts": ["No lower charge than the stablest was tried.", "At charge 0 in cell 4, the guest binds to or undoes a flaw of the cell's own (N with 2 bonds), which may hold some of the charge, and may be rarer in a real film.", "At charge +2 in cell 4, the guest binds to or undoes a flaw of the cell's own (N with 2 bonds), which may hold some of the charge, and may be rarer in a real film."]}, "run_times": ["the guest's starting places, by geometry alone, 4 runs: 14 to 19 s each on 4 vCPUs (AMD EPYC, Intel Xeon).", "relaxations with a learned potential, and not DFT, 24 runs (133 atoms): 7 to 39 s each on one shared H100.", "relaxations at each charge, in r²SCAN at the searches' cutoff, in our DFT code, 4 runs (133 atoms): 461 to 1,130 s each on 8 vCPUs (AMD EPYC, Intel Xeon).", "single points in r²SCAN, then r²SCAN+rVV10, then PBEsol, with the search for lower states, in our DFT code, 12 runs (132 to 133 atoms): 40 to 130 s each on 8 vCPUs (AMD EPYC, Intel Xeon).", "single points in HSE06, then DD-PBE0, with the search for lower states, in our DFT code, 6 runs (132 to 133 atoms): 12 to 18 s each on one H200.", "relaxations of the film with the guest taken out, in r²SCAN at the searches' cutoff, in our DFT code, 4 runs (132 atoms): 120 to 609 s each on 4 vCPUs (AMD EPYC, Intel Xeon).", "single points in r²SCAN, with the search for lower states, in our DFT code, 4 runs (132 atoms): 56 to 167 s each on 8 vCPUs (AMD EPYC, AMD EPYC 9755, Intel Xeon).", "relaxations at each charge, in r²SCAN at the searches' cutoff, in our DFT code, 3 runs (133 atoms): 54 to 232 s each on 4 vCPUs (AMD EPYC, Intel Xeon).", "single points in HSE06, then DD-PBE0, with the search for lower states, in our DFT code, 5 runs (133 atoms): 83 to 265 s each on 16 vCPUs (AMD EPYC, Intel Xeon).", "single points in HSE06, then DD-PBE0, with the search for lower states, in our DFT code (133 atoms): 14 s on one H100.", "the free atom in r²SCAN, in our DFT code (1 atoms): 42 s on 8 vCPUs (AMD EPYC).", "the free atom in r²SCAN+rVV10, in our DFT code (1 atoms): 44 s on 8 vCPUs (AMD EPYC).", "the free atom in PBEsol, in our DFT code (1 atoms): 8 s on 8 vCPUs (AMD EPYC).", "the free atom in HSE06, in our DFT code (1 atoms): 36 s on 8 vCPUs (AMD EPYC).", "the free atom in DD-PBE0, in our DFT code (1 atoms): 48 s on 8 vCPUs (AMD EPYC).", "the guest's own crystal, relaxed in r²SCAN, in our DFT code (1 atoms): 41 s on 8 vCPUs (AMD EPYC).", "the guest's own crystal, relaxed in r²SCAN+rVV10, in our DFT code (1 atoms): 44 s on 8 vCPUs (AMD EPYC).", "the guest's own crystal, relaxed in PBEsol, in our DFT code (1 atoms): 12 s on 8 vCPUs (AMD EPYC)."]}